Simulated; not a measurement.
{"formula": "V2O5", "space_group": "Cc", "property": "elastic stiffness", "method": {"name": "r²SCAN, from the stresses under strains of about 1% with the atoms relaxed, at 0 K", "program": "dft", "known_error": "In our tests of r²SCAN on semiconductors and insulators without moments, the bulk modulus was typically 6% from the measured one (167 crystals), and the shear modulus 4%, mostly too high (57)."}, "notes": ["The constants are the independent ones, in Voigt's notation, with x along a and y in the plane of a and b.", "The first three moduli are a polycrystal's, as Hill's means of Reuss's and Voigt's bounds, and they give the sound speeds and the Debye temperature. The hydrostatic bulk modulus is a single crystal's, in the limit of zero pressure. The minimum conductivity is Cahill's estimate of what vibrations alone would carry in the same solid fully disordered, at high temperature, and isn't the crystal's.", "An elastically stable crystal can still have unstable vibrations.", "The remaining notes are on the crystal's structure and ground state.", "The gap in r²SCAN is typically 20 to 30% too narrow, by our tests."], "caution": "Some of these results are doubtful; see the notes after them.", "structure": {"cell": {"a": 7.603, "b": 7.31, "c": 7.568, "beta": 116.41}, "sites": [["V", "4a", 0, 0.1266, 0], ["V", "4a", 0.2024, 0.2708, 0.7061], ["O", "4a", 0.1191, 0.2632, 0.9038], ["O", "4a", 0.1623, -0.0197, 0.1732], ["O", "4a", 0.3306, 0.5039, 0.3222], ["O", "4a", 0.3906, 0.245, 0.6119], ["O", "4a", 0.5167, 0.1575, 0.0203]], "relaxed_in": "r²SCAN", "starting_structure": "a calculated one from the Open Quantum Materials Database"}, "values": {"bulk_modulus_GPa": 32.9, "shear_modulus_GPa": 24.9, "young_modulus_GPa": 59.7, "poisson_ratio": 0.2, "elastically_stable": true, "elastic_constants_GPa": {"C11": 160, "C12": 39.5, "C13": 38.1, "C22": 46.2, "C23": 1.5, "C33": 53.2, "C44": 12.9, "C55": 39.4, "C66": 44.9, "C15": -41.4, "C25": -0.8, "C35": -28.5, "C46": -6.5}, "density_g_per_cm3": 3.21, "hydrostatic_bulk_modulus_GPa": 19.5, "bulk_modulus_bounds_GPa": [19.5, 46.3], "shear_modulus_bounds_GPa": [18.4, 31.4], "universal_anisotropy_index": 4.9, "bulk_over_shear_modulus": 1.32, "young_moduli_along_x_y_z_GPa": [82.0, 33.2, 31.9], "linear_compressibilities_along_x_y_z_per_TPa": [-0.72, 21.7, 30.3], "longitudinal_sound_speed_km_per_s": 4.54, "transverse_sound_speed_km_per_s": 2.79, "mean_sound_speed_km_per_s": 3.08, "debye_temperature_K": 385, "minimum_lattice_thermal_conductivity_W_per_m_K": 1.0}, "measured": ["Measured on V2O5 (Pmmn): bulk modulus 50 GPa.", "Measured on V2O5 (Pmmn): density 3370 kg/m³ (298 K).", "Measured on V2O5 (Pmmn): density 3.35 g/cm³ (298 K)."], "ground_state": {"method": "r²SCAN", "program": "dft", "energy_above_hull_meV_per_atom": 15, "magnetic_order": "none"}, "notes_on_the_results": {"notes": ["The crystal is so anisotropic that its polycrystal's moduli are only a rough guide.", "The remaining notes are on the crystal's structure and ground state.", "The crystal lies 15 meV per atom above another structure of this formula, one from our own calculations in space group P4/n."]}, "run_times": {"this_property": ["r²SCAN relaxation in a fixed cell for the elastic constants, 9 runs (14 atoms, 96 k-points): from 10 s (2 steps) to 29 s (7 steps) on 16 vCPUs (AMD EPYC), summing to 2.8 min."]}}